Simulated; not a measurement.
{"formula": "K2TiS3", "space_group": "C2/c", "property": "effective masses", "method": {"name": "r²SCAN+rVV10 without spin–orbit coupling or phonons, as the bare bands' conductivity masses, averaged over each edge's carriers at 300 K", "program": "The DFT code and BoltzTraP2 26.3.1", "known_error": "In our tests against HSE06 with spin–orbit coupling, r²SCAN's mean masses were 8% off for the electrons of 12 semiconductors and 13% off for the holes of nine, which were mostly too light."}, "notes": ["A carrier's mass is the harmonic mean over directions.", "The distance to the next band is the least at one k-point, among the states within 0.1 eV of the edge.", "Values are capped at 50 mₑ. A heavier mass is only rough, and the interpolation's noise can make it far too light.", "Coordinates of k are in the reciprocal axes of the conventional cell.", "The remaining notes are on the crystal's structure and ground state.", "The gap in r²SCAN+rVV10 is typically 20 to 30% too narrow, by our tests."], "values": {"electron_mass_mₑ": 1.2, "electron_masses_by_direction_mₑ": {"along c": 0.42, "normal to the bc plane": 7.2, "along b": 15}, "electron_density_of_states_mass_mₑ": 2.5, "effective_density_of_conduction_states_at_300_K_per_cm3": 9.8e+19, "conduction_bottom_at": "zone-boundary point k = (1, 0, 0)", "distance_to_the_next_conduction_band_eV": 0.74, "hole_mass_mₑ": 0.87, "hole_masses_by_direction_mₑ": {"along c": 0.35, "along b": 1.8, "normal to the bc plane": "over 50"}, "hole_density_of_states_mass_mₑ": 2.4, "effective_density_of_valence_states_at_300_K_per_cm3": 9.4e+19, "valence_top_at": "zone-boundary point k = (1, 0, 0)", "distance_to_the_next_valence_band_eV": 0.11}, "structure": {"cell": {"a": 11.555, "b": 8.312, "c": 6.493, "beta": 93.18}, "sites": [["K", "8f", 0.1576, 0.1659, 0.2234], ["Ti", "4e", 0, 0.5849, 0.25], ["S", "4e", 0, 0.8505, 0.25], ["S", "8f", 0.1398, 0.4862, 0.4999]], "relaxed_in": "r²SCAN+rVV10", "starting_structure": "a calculated one from the Materials Project"}, "ground_state": {"method": "r²SCAN+rVV10", "program": "dft", "energy_above_hull_meV_per_atom": 0, "magnetic_order": "none"}, "notes_on_the_results": {"notes": ["Holes, whose edge lies at the zone-boundary point k = (1, 0, 0): 0.35 mₑ along c, 1.78 along b and 100 normal to the bc plane, with a harmonic mean of 0.87. Their density-of-states mass, with all bands and valleys, is 2.41 mₑ. At the edge's own wavevector, the next band lies 0.18 eV lower. Among the states within 0.1 eV of the edge, that vertical distance falls to about 0.11 eV."]}, "run_times": {"this_property": ["r²SCAN+rVV10 single point with band energies, 6 runs (12 atoms, 30 k-points): from 6 s (bands at 55 k-points) to 14 s (bands at 320 k-points) on 16 vCPUs (AMD EPYC), summing to 73 s.", "BoltzTraP2, band interpolation and Boltzmann transport (12 atoms, 4 bands, 710 irreducible k-points): 24 s on 4 vCPUs (AMD EPYC).", "Together these used 21 vCPU-minutes."]}}